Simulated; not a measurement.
{"formula": "Y5HgSe4", "space_group": "I4/m", "property": "orbital make-up of the electronic states", "method": {"name": "r²SCAN+rVV10, with Löwdin's projections of the states", "program": "our DFT code", "known_error": "In our tests on 61 crystals, our DFT code and VASP agreed within 0.05 eV on a centre and 1 point on a share nine times in ten, but another choice of orbitals often changes a share by 10 to 60% of itself, and typically moves a centre by 0.1 eV, or by 0.3 for an early metal's d and 0.7 for a metal's p."}, "notes": ["Our DFT code projects the states on free atoms' orbitals, made orthogonal by Löwdin's method, and our own script averages over energy, so counts and shares are approximate.", "A shell's centre is the mean energy of the middle 80% of its filled states, over all its element's atoms, and its marks are the means around their 10% and 90% points. Its count includes its share of the bonds, so a formally empty shell has one too.", "Energies are from the Fermi level, and states are counted down to −17 eV. A shell may have gaps between its marks, so its centre is a mean and needn't be a level. Weight in a distant band can pull a mark far out, and the centre too.", "Densities of states are of both spins, and are converged to about 5%, except beside narrow peaks and in dips. Those at the Fermi level are averaged over about 0.1 eV, so beside a steep edge they take in its tail.", "The rest of the states lies in shells that aren't named, such as most elements' outer s, or in no orbital, as between the atoms. Most metals' empty p shells aren't projected on, so their neighbours' counts and shares take in part of that weight.", "The d shell of Y is wide enough to take in part of the neighbours' states, so its weight in the filled states and at the Fermi level can be too high.", "These states are calculated without spin–orbit coupling, which would split Hg 5d and Se 4p."], "structure": {"cell": {"a": 9.199, "c": 5.816}, "sites": [["Y", "2a", 0, 0, 0], ["Y", "8h", 0.2005, 0.3997, 0], ["Hg", "2b", 0, 0, 0.5], ["Se", "8h", 0.0985, 0.6973, 0]], "relaxed_in": "r²SCAN+rVV10", "starting_structure": "a calculated one from the Alexandria database"}, "values": {"filled_shells": {"Y 4d": {"electrons_per_atom": 2.2, "centre_eV": null, "lower_mark_eV": null, "upper_mark_eV": -0.5}, "Hg 5d": {"electrons_per_atom": 9.8, "centre_eV": -7.94, "lower_mark_eV": -8.1, "upper_mark_eV": -7.9}, "Se 4p": {"electrons_per_atom": 4.6, "centre_eV": -4.87, "lower_mark_eV": -6.0, "upper_mark_eV": -4.1}}, "states_at_the_fermi_level_per_eV_per_atom": 0.32, "mean_states_per_eV_per_atom_in_ranges_from_the_fermi_level": {"−1.5 to 0 eV": 0.47, "−0.3 to 0 eV": 0.32, "0 to 0.3 eV": 0.3, "0 to 1.5 eV": 0.49}, "shares_at_the_fermi_level_percent": {"Y 4d": 73, "Se 4p": 8, "Hg 5d": 1, "the rest": 18}, "states_at_the_fermi_level_per_eV_per_atom_of_its_element": {"Y 4d": 0.46, "Hg 5d": 0.022, "Se 4p": 0.067}}, "ground_state": {"method": "r²SCAN+rVV10", "program": "our DFT code", "energy_above_hull_meV_per_atom": 0, "magnetic_order": "none"}, "notes_on_the_results": {"notes": ["Part of Y 4d lies far down, among the s bands, which pull its lower mark down to −9.4 eV, and can pull its centre too, which comes out at −3.11 eV, so neither is given as a value.", "Within 1.5 eV of the Fermi level the density of states, per eV and atom and averaged over about 0.1 eV, is highest (0.87) at the upper end of that range. Unaveraged, it is under 0.002, as in a gap or a very light band, from about −3.68 to −1.28 eV."]}, "run_times": {"this_property": ["Our DFT code, r²SCAN+rVV10 single point with density of states (10 atoms, 7×7×7 k-mesh, 14×14×14 k-mesh for the density of states): 58 s on 16 vCPUs (Intel Xeon)."]}}